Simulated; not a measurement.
{"formula": "Nb6GaGe", "space_group": "Pm-3", "property": "Bader charges", "method": {"name": "r²SCAN, with Bader's analysis of the density", "program": "our DFT code", "known_error": "In our tests on over 100 crystals, our DFT code's and VASP's mean charges of an element differed by 0.01 e in the median, and by about 0.3 e at most, in perchlorates, where our DFT code's match a calculation with all the electrons."}, "notes": ["A Bader charge is not an oxidation state: in a salt it's usually smaller, and in an alloy it also counts how the atoms share the space.", "Our own script averages the atoms' charges, and gives any maximum of the density on a bond between two like atoms of a non-metal or metalloid to those atoms.", "Electrons between the atoms, as in an electride, count as an atom's unless the density has a maximum there."], "values": {"mean_charges_e": {"Nb": 0.34, "Ga": -0.88, "Ge": -1.17}, "mean_basin_volumes_Å3": {"Nb": 16.7, "Ga": 17.6, "Ge": 19.1}}, "structure": {"cell": {"a": 5.154}, "sites": [["Nb", "6f", 0.2533, 0, 0.5], ["Ga", "1a", 0, 0, 0], ["Ge", "1b", 0.5, 0.5, 0.5]], "relaxed_in": "r²SCAN", "starting_structure": "a calculated one from the Materials Project"}, "ground_state": {"method": "r²SCAN", "program": "our DFT code", "energy_above_hull_meV_per_atom": 51, "magnetic_order": "none"}, "run_times": {"this_property": ["Our DFT code, r²SCAN single point with Bader charges (8 atoms, 686 k-points): 21 s on 4 vCPUs (Intel Xeon)."]}}